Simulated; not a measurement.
{"series": "Core levels after adsorption of Mo(CO)6 on bare oxides", "what_changes": "the oxide", "about": "These values are gathered from the members' own records, and the series may have further members that aren't given here. A pair of members is compared in the methods that have both. The methods disagree on it if two put it in opposite orders, each by more than any stated margin, and it's otherwise too close to tell if one is within that margin. Signs are counted likewise. A percentage is null where the mean size is within the margin. Agreement between methods doesn't show that they're right.", "quantities": [{"quantity": "Mo 3d5/2 binding energy from the clean face's vacuum level, in eV", "methods_and_checks": ["Plane-wave PAW DFT in VASP 6.6.1, as the difference of total energies with and without a core hole, corrected on a surface for the hole's periodic images. Each functional takes the same structure, which r²SCAN+rVV10 in our DFT code relaxed, mostly from a learned potential's proposal. Each element's binding energies are tied to one measured line, so the functionals' agreement on their size shows little, and it's their changes between members that test them. The runs have a frozen core, and on our test molecules r²SCAN's 2p shifts of Al, Si, P and S were on average 6 to 7% larger than all-electron PySCF's, by up to 0.6 eV, and some metals' were off by as large a share or more. A small shift whose initial- and final-state parts nearly cancel can be off by a larger one. A member with unlike atoms of an element gives the sort that its note names. Unless the quantity names an element, that atom can be of another element from one member to the next, as the one that binds comes first. Outside metals each face has its own zero, its vacuum level, so a change of binding energy between faces includes that of their potentials, and spectra wouldn't show it as it stands. Members can differ in their site and coverage, and their own records have the known errors."], "members": [{"member": "bare MgO(100)", "note": "", "r²SCAN": 232.7, "HSE06": 232.74, "PBEsol": 232.63}, {"member": "bare anatase TiO₂(101)", "note": "", "r²SCAN": 234.61, "HSE06": 234.66, "PBEsol": 234.47}, {"member": "bare Cu₂O(111)", "note": "Its energy was slow to settle, probably as electrons drifted into a level that the hole pulls down, so every functional's value may include some or all of that transfer.", "HSE06": 234.12, "PBEsol": 233.74}, {"member": "bare β-Ga₂O₃(010)", "note": "", "r²SCAN": 234.93, "HSE06": 235.07, "PBEsol": 234.77}, {"member": "bare monoclinic ZrO₂(-111)", "note": "", "r²SCAN": 233.12, "HSE06": 233.21, "PBEsol": 233.01}, {"member": "bare hexagonal La₂O₃(0001)", "note": "Its energy was slow to settle, as La₂O₃'s is without a hole too.", "r²SCAN": 232.66, "HSE06": 232.77, "PBEsol": 232.53}, {"member": "bare monoclinic HfO₂(-111)", "note": "", "r²SCAN": 233.15, "HSE06": 233.22, "PBEsol": 233.05}]}, {"quantity": "shift from free Mo(CO)6's Mo bonded to 6 C, in eV", "methods_and_checks": ["Plane-wave PAW DFT in VASP 6.6.1, as the difference of total energies with and without a core hole, corrected on a surface for the hole's periodic images. Each functional takes the same structure, which r²SCAN+rVV10 in our DFT code relaxed, mostly from a learned potential's proposal. Each element's binding energies are tied to one measured line, so the functionals' agreement on their size shows little, and it's their changes between members that test them. The runs have a frozen core, and on our test molecules r²SCAN's 2p shifts of Al, Si, P and S were on average 6 to 7% larger than all-electron PySCF's, by up to 0.6 eV, and some metals' were off by as large a share or more. A small shift whose initial- and final-state parts nearly cancel can be off by a larger one. A member with unlike atoms of an element gives the sort that its note names. Unless the quantity names an element, that atom can be of another element from one member to the next, as the one that binds comes first. Outside metals each face has its own zero, its vacuum level, so a change of binding energy between faces includes that of their potentials, and spectra wouldn't show it as it stands. Members can differ in their site and coverage, and their own records have the known errors."], "members": [{"member": "bare MgO(100)", "note": "", "r²SCAN": -2.15, "HSE06": -2.11, "PBEsol": -2.16}, {"member": "bare anatase TiO₂(101)", "note": "", "r²SCAN": -0.23, "HSE06": -0.19, "PBEsol": -0.32}, {"member": "bare Cu₂O(111)", "note": "Its energy was slow to settle, probably as electrons drifted into a level that the hole pulls down, so every functional's value may include some or all of that transfer.", "HSE06": -0.73, "PBEsol": -1.05}, {"member": "bare β-Ga₂O₃(010)", "note": "", "r²SCAN": 0.09, "HSE06": 0.23, "PBEsol": -0.02}, {"member": "bare monoclinic ZrO₂(-111)", "note": "", "r²SCAN": -1.73, "HSE06": -1.64, "PBEsol": -1.78}, {"member": "bare hexagonal La₂O₃(0001)", "note": "Its energy was slow to settle, as La₂O₃'s is without a hole too.", "r²SCAN": -2.19, "HSE06": -2.08, "PBEsol": -2.27}, {"member": "bare monoclinic HfO₂(-111)", "note": "", "r²SCAN": -1.7, "HSE06": -1.63, "PBEsol": -1.74}]}, {"quantity": "O 1s binding energy from the clean face's vacuum level, in eV", "methods_and_checks": ["Plane-wave PAW DFT in VASP 6.6.1, as the difference of total energies with and without a core hole, corrected on a surface for the hole's periodic images. Each functional takes the same structure, which r²SCAN+rVV10 in our DFT code relaxed, mostly from a learned potential's proposal. Each element's binding energies are tied to one measured line, so the functionals' agreement on their size shows little, and it's their changes between members that test them. The runs have a frozen core, and on our test molecules r²SCAN's 2p shifts of Al, Si, P and S were on average 6 to 7% larger than all-electron PySCF's, by up to 0.6 eV, and some metals' were off by as large a share or more. A small shift whose initial- and final-state parts nearly cancel can be off by a larger one. A member with unlike atoms of an element gives the sort that its note names. Unless the quantity names an element, that atom can be of another element from one member to the next, as the one that binds comes first. Outside metals each face has its own zero, its vacuum level, so a change of binding energy between faces includes that of their potentials, and spectra wouldn't show it as it stands. Members can differ in their site and coverage, and their own records have the known errors."], "members": [{"member": "bare MgO(100)", "note": "", "r²SCAN": 536.08, "HSE06": 535.97, "PBEsol": 536.18}, {"member": "bare anatase TiO₂(101)", "note": "", "r²SCAN": 539.47, "HSE06": 539.5, "PBEsol": 539.39}, {"member": "bare Cu₂O(111)", "note": "Its energy was slow to settle, probably as electrons drifted into a level that the hole pulls down, so every functional's value may include some or all of that transfer.", "HSE06": 536.56, "PBEsol": 536.59}, {"member": "bare β-Ga₂O₃(010)", "note": "", "r²SCAN": 538.88, "HSE06": 538.86, "PBEsol": 538.86}, {"member": "bare monoclinic ZrO₂(-111)", "note": "", "r²SCAN": 537.37, "HSE06": 537.37, "PBEsol": 537.41}, {"member": "bare hexagonal La₂O₃(0001)", "note": "Its energy was slow to settle, as La₂O₃'s is without a hole too.", "r²SCAN": 535.61, "HSE06": 535.61, "PBEsol": 535.71}, {"member": "bare monoclinic HfO₂(-111)", "note": "", "r²SCAN": 537.53, "HSE06": 537.5, "PBEsol": 537.55}]}, {"quantity": "shift from free Mo(CO)6's O bonded to C, in eV", "methods_and_checks": ["Plane-wave PAW DFT in VASP 6.6.1, as the difference of total energies with and without a core hole, corrected on a surface for the hole's periodic images. Each functional takes the same structure, which r²SCAN+rVV10 in our DFT code relaxed, mostly from a learned potential's proposal. Each element's binding energies are tied to one measured line, so the functionals' agreement on their size shows little, and it's their changes between members that test them. The runs have a frozen core, and on our test molecules r²SCAN's 2p shifts of Al, Si, P and S were on average 6 to 7% larger than all-electron PySCF's, by up to 0.6 eV, and some metals' were off by as large a share or more. A small shift whose initial- and final-state parts nearly cancel can be off by a larger one. A member with unlike atoms of an element gives the sort that its note names. Unless the quantity names an element, that atom can be of another element from one member to the next, as the one that binds comes first. Outside metals each face has its own zero, its vacuum level, so a change of binding energy between faces includes that of their potentials, and spectra wouldn't show it as it stands. Members can differ in their site and coverage, and their own records have the known errors."], "members": [{"member": "bare MgO(100)", "note": "", "r²SCAN": -3.71, "HSE06": -3.82, "PBEsol": -3.61}, {"member": "bare anatase TiO₂(101)", "note": "", "r²SCAN": -0.31, "HSE06": -0.29, "PBEsol": -0.41}, {"member": "bare Cu₂O(111)", "note": "Its energy was slow to settle, probably as electrons drifted into a level that the hole pulls down, so every functional's value may include some or all of that transfer.", "r²SCAN": -3.32, "HSE06": -3.23, "PBEsol": -3.2}, {"member": "bare β-Ga₂O₃(010)", "note": "", "r²SCAN": -0.91, "PBEsol": -0.94}, {"member": "bare monoclinic ZrO₂(-111)", "note": "", "r²SCAN": -2.41, "HSE06": -2.43, "PBEsol": -2.38}, {"member": "bare hexagonal La₂O₃(0001)", "note": "Its energy was slow to settle, as La₂O₃'s is without a hole too.", "r²SCAN": -4.17, "HSE06": -4.18, "PBEsol": -4.08}, {"member": "bare monoclinic HfO₂(-111)", "note": "", "r²SCAN": -2.26, "HSE06": -2.29, "PBEsol": -2.24}]}, {"quantity": "C 1s binding energy from the clean face's vacuum level, in eV", "methods_and_checks": ["Plane-wave PAW DFT in VASP 6.6.1, as the difference of total energies with and without a core hole, corrected on a surface for the hole's periodic images. Each functional takes the same structure, which r²SCAN+rVV10 in our DFT code relaxed, mostly from a learned potential's proposal. Each element's binding energies are tied to one measured line, so the functionals' agreement on their size shows little, and it's their changes between members that test them. The runs have a frozen core, and on our test molecules r²SCAN's 2p shifts of Al, Si, P and S were on average 6 to 7% larger than all-electron PySCF's, by up to 0.6 eV, and some metals' were off by as large a share or more. A small shift whose initial- and final-state parts nearly cancel can be off by a larger one. A member with unlike atoms of an element gives the sort that its note names. Unless the quantity names an element, that atom can be of another element from one member to the next, as the one that binds comes first. Outside metals each face has its own zero, its vacuum level, so a change of binding energy between faces includes that of their potentials, and spectra wouldn't show it as it stands. Members can differ in their site and coverage, and their own records have the known errors."], "members": [{"member": "bare MgO(100)", "note": "Its energy was slow to settle, probably as electrons drifted into a level that the hole pulls down, so every functional's value may include some or all of that transfer.", "r²SCAN": 291.43, "HSE06": 291.71, "PBEsol": 291.48}, {"member": "bare anatase TiO₂(101)", "note": "", "r²SCAN": 293.22, "HSE06": 293.64, "PBEsol": 293.13}, {"member": "bare Cu₂O(111)", "note": "Its energy was slow to settle, probably as electrons drifted into a level that the hole pulls down, so every functional's value may include some or all of that transfer.", "HSE06": 292.83, "PBEsol": 292.37}, {"member": "bare β-Ga₂O₃(010)", "note": "Its energy was slow to settle, probably as electrons drifted into a level that the hole pulls down, so every functional's value may include some or all of that transfer.", "HSE06": 294.2, "PBEsol": 293.78}, {"member": "bare monoclinic ZrO₂(-111)", "note": "", "r²SCAN": 291.98, "HSE06": 292.29, "PBEsol": 292.0}, {"member": "bare hexagonal La₂O₃(0001)", "note": "Its energy was slow to settle, as La₂O₃'s is without a hole too.", "r²SCAN": 291.28, "HSE06": 291.58, "PBEsol": 291.34}, {"member": "bare monoclinic HfO₂(-111)", "note": "Its energy was slow to settle, probably as electrons drifted into a level that the hole pulls down, so every functional's value may include some or all of that transfer.", "r²SCAN": 292.08, "HSE06": 292.38, "PBEsol": 292.09}]}, {"quantity": "shift from free Mo(CO)6's C bonded to O and Mo, in eV", "methods_and_checks": ["Plane-wave PAW DFT in VASP 6.6.1, as the difference of total energies with and without a core hole, corrected on a surface for the hole's periodic images. Each functional takes the same structure, which r²SCAN+rVV10 in our DFT code relaxed, mostly from a learned potential's proposal. Each element's binding energies are tied to one measured line, so the functionals' agreement on their size shows little, and it's their changes between members that test them. The runs have a frozen core, and on our test molecules r²SCAN's 2p shifts of Al, Si, P and S were on average 6 to 7% larger than all-electron PySCF's, by up to 0.6 eV, and some metals' were off by as large a share or more. A small shift whose initial- and final-state parts nearly cancel can be off by a larger one. A member with unlike atoms of an element gives the sort that its note names. Unless the quantity names an element, that atom can be of another element from one member to the next, as the one that binds comes first. Outside metals each face has its own zero, its vacuum level, so a change of binding energy between faces includes that of their potentials, and spectra wouldn't show it as it stands. Members can differ in their site and coverage, and their own records have the known errors."], "members": [{"member": "bare MgO(100)", "note": "Its energy was slow to settle, probably as electrons drifted into a level that the hole pulls down, so every functional's value may include some or all of that transfer.", "r²SCAN": -1.97, "HSE06": -2.06, "PBEsol": -1.92}, {"member": "bare anatase TiO₂(101)", "note": "", "r²SCAN": -0.18, "HSE06": -0.12, "PBEsol": -0.27}, {"member": "bare Cu₂O(111)", "note": "Its energy was slow to settle, probably as electrons drifted into a level that the hole pulls down, so every functional's value may include some or all of that transfer.", "HSE06": -0.94, "PBEsol": -1.04}, {"member": "bare β-Ga₂O₃(010)", "note": "Its energy was slow to settle, probably as electrons drifted into a level that the hole pulls down, so every functional's value may include some or all of that transfer.", "HSE06": 0.44, "PBEsol": 0.38}, {"member": "bare monoclinic ZrO₂(-111)", "note": "", "r²SCAN": -1.42, "HSE06": -1.48, "PBEsol": -1.41}, {"member": "bare hexagonal La₂O₃(0001)", "note": "Its energy was slow to settle, as La₂O₃'s is without a hole too.", "r²SCAN": -2.12, "HSE06": -2.19, "PBEsol": -2.07}, {"member": "bare monoclinic HfO₂(-111)", "note": "Its energy was slow to settle, probably as electrons drifted into a level that the hole pulls down, so every functional's value may include some or all of that transfer.", "r²SCAN": -1.32, "HSE06": -1.39, "PBEsol": -1.31}]}, {"quantity": "shift from the substrate's own line, of a surface atom that the species has changed, in eV", "methods_and_checks": ["Plane-wave PAW DFT in VASP 6.6.1, as the difference of total energies with and without a core hole, corrected on a surface for the hole's periodic images. Each functional takes the same structure, which r²SCAN+rVV10 in our DFT code relaxed, mostly from a learned potential's proposal. Each element's binding energies are tied to one measured line, so the functionals' agreement on their size shows little, and it's their changes between members that test them. The runs have a frozen core, and on our test molecules r²SCAN's 2p shifts of Al, Si, P and S were on average 6 to 7% larger than all-electron PySCF's, by up to 0.6 eV, and some metals' were off by as large a share or more. A small shift whose initial- and final-state parts nearly cancel can be off by a larger one. A member with unlike atoms of an element gives the sort that its note names. Unless the quantity names an element, that atom can be of another element from one member to the next, as the one that binds comes first. Outside metals each face has its own zero, its vacuum level, so a change of binding energy between faces includes that of their potentials, and spectra wouldn't show it as it stands. Members can differ in their site and coverage, and their own records have the known errors."], "members": [{"member": "bare MgO(100)", "note": "2p3/2 of surface Mg bonded to 4 O, and to O of the species; its sort is unchecked against measurements", "r²SCAN": 0.95, "HSE06": 0.99, "PBEsol": 0.94}, {"member": "bare anatase TiO₂(101)", "note": "2p3/2 of surface Ti bonded to 5 O, and to O of the species; its own record has a doubt; its sort is unchecked against measurements. Its energy was slow to settle, probably as electrons drifted into a level that the hole pulls down, so every functional's value may include some or all of that transfer.", "HSE06": -0.17, "PBEsol": -0.11}, {"member": "bare Cu₂O(111)", "note": "2p3/2 of surface Cu bonded to O, and to C of the species; its own record has a doubt; its sort is unchecked against measurements. Its energy was slow to settle, probably as electrons drifted into a level that the hole pulls down, so every functional's value may include some or all of that transfer.", "HSE06": 1.0, "PBEsol": 0.89}, {"member": "bare β-Ga₂O₃(010)", "note": "2p3/2 of surface Ga bonded to 3 O, and to O of the species; its sort is unchecked against measurements", "r²SCAN": -0.03, "HSE06": -0.06}, {"member": "bare monoclinic ZrO₂(-111)", "note": "3d5/2 of surface Zr bonded to 6 O, and to O of the species; its own record has a doubt; its sort is unchecked against measurements. Its energy was slow to settle, probably as electrons drifted into a level that the hole pulls down, so every functional's value may include some or all of that transfer.", "HSE06": 0.05}, {"member": "bare hexagonal La₂O₃(0001)", "note": "1s of surface O bonded to La, and to C of the species; its own record has a doubt; its sort is unchecked against measurements. Its energy was slow to settle, as La₂O₃'s is without a hole too.", "r²SCAN": 2.21, "HSE06": 2.26, "PBEsol": 2.01}, {"member": "bare monoclinic HfO₂(-111)", "note": "4f7/2 of surface Hf bonded to 6 O, and to O of the species; its sort is unchecked against measurements", "r²SCAN": 0.06, "HSE06": 0.09, "PBEsol": 0.04}]}]}